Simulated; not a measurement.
{"formula": "LiCa4F10", "space_group": "C2/m", "property": "relaxed structure and formation energy", "method": {"name": "r²SCAN", "program": "dft", "known_error": "On oxides and halides in our tests, it missed measured formation enthalpies by 0.07 eV per atom and volumes by 1% on average. Its competing phases and elements may have used any of our builds. Put on one zero, their energies agreed within 0.13 meV per atom in nine of ten, but about one magnetic run in fifty ended in another state."}, "notes": ["A learned potential took the relaxation's first steps, and DFT finished it. No distortion of lower symmetry was looked for, except any that an order of spins or orbitals brings, so the crystal may be unstable against one.", "The hull is built from a list of measured and predicted phases of these elements, in the same method. Most of those were relaxed by a learned potential and then loosely by DFT, which in a few left the potential's cell as it was.", "A label such as Ca1 counts that element's sites, in the structure's order.", "The formation energy is relative to bcc Li, fcc Ca and F₂ molecules.", "Where the moments lie on non-metals, the gap in r²SCAN can be far narrower than a hybrid functional's.", "r²SCAN can choose the wrong magnetic order, or give one to a crystal that really has none."], "caution": "Some of these results are doubtful; see the notes after them.", "structure": {"cell": {"a": 6.667, "b": 3.837, "c": 14.935, "beta": 96.39}, "sites": [["Li", "2a", 0, 0, 0], ["Ca", "4i", 0.1932, 0, 0.6059], ["Ca", "4i", 0.4205, 0, 0.1825], ["F", "4i", 0.0727, 0, 0.1284], ["F", "4i", 0.1532, 0, 0.4471], ["F", "4i", 0.2332, 0, 0.7644], ["F", "4i", 0.3699, 0, 0.0216], ["F", "4i", 0.4603, 0, 0.341]], "relaxed_in": "r²SCAN", "before_relaxation": {"source": "a calculated one from the Alexandria database", "space_group": "R-3m", "cell": {"a": 3.896, "c": 44.8}, "sites": [["Li", "3a", 0, 0, 0], ["Ca", "6c", 0, 0, 0.202], ["Ca", "6c", 0, 0, 0.3938], ["F", "6c", 0, 0, 0.0427], ["F", "6c", 0, 0, 0.1489], ["F", "6c", 0, 0, 0.2555], ["F", "6c", 0, 0, 0.3375], ["F", "6c", 0, 0, 0.4465]]}}, "values": {"formation_energy_eV_per_atom": -3.788, "energy_above_hull_meV_per_atom": 34, "cohesive_energy_eV_per_atom": 5.03, "band_gap_eV": 1.95, "gap_is_direct": false, "least_direct_gap_eV": 2.01, "density_g_per_cm3": 3.12, "volume_Å3_per_atom": 12.66, "magnetic_order": "ferromagnetic", "kind_of_order_is_decided_in_this_method": false, "net_moment_μB_per_formula_unit": 1.0, "dimensions_of_bonding": 3, "is_polar": false, "nearest_neighbours_Å": {"F–F": 1.92, "Li–F": 1.93, "Ca–F": 2.35}, "neighbours": {"Li": "8 F (2 at 1.93, 4 at 2.14 and 2 at 2.45 Å)", "Ca1 and Ca2": "8 F at 2.35 to 2.39 Å [CaF₈ cube]", "F1": "1 Li at 1.93 Å and 3 Ca (2 at 2.35 and 1 at 2.37 Å)", "F2, F3 and F5": "4 Ca at 2.35 to 2.36 Å", "F4": "1 F at 1.92 Å, 3 Li (2 at 2.14 and 1 at 2.45 Å) and 1 Ca at 2.39 Å"}, "shortest_distances_of_other_pairs_Å": {"Li–Ca": 3.42, "Li–Li": 3.84, "Ca–Ca": 3.84}, "lowest_mixture_of_other_formulas": [{"formula": "CaF2", "space_group": "Fm-3m", "share_of_atoms": 0.8, "formation_energy_eV_per_atom": -4.245, "structure_is_from": "the Materials Project"}, {"formula": "LiF", "space_group": "Fm-3m", "share_of_atoms": 0.133, "formation_energy_eV_per_atom": -3.171, "structure_is_from": "the Materials Project"}, {"formula": "F2", "space_group": "C2/c", "share_of_atoms": 0.067, "formation_energy_eV_per_atom": -0.048, "structure_is_from": "the Materials Project"}], "energy_above_that_mixture_meV_per_atom": 34}, "notes_on_the_results": {"notes": ["The crystal's relaxation began in space group R-3m with 15 atoms in the primitive cell, and didn't keep that symmetry.", "Through its 8 F, Li shares edges with 6 Li and 6 Ca. Through its 8 F, Ca1 shares edges with 12 Ca. Through its 8 F, Ca2 shares edges with 3 Li and 9 Ca.", "No other structure of this formula was found to lie lower.", "The magnetic order is undecided, since an order that lay near or below parallel spins in rougher runs has no final run on this structure.", "The band gap is indirect, from the zone-boundary point k = (0.5, 0.5, −0.5) to the zone-boundary point k = (1, 0, −0.5). Both edges of the gap belong to the minority spin. The least direct gap within one spin lies at the zone-boundary point k = (1, 0, −0.5). Here k is in the reciprocal axes of the conventional cell."]}, "run_times": {"relaxation_and_ground_state": ["The learned potential PET-MAD, first guess at the structure, which DFT may not use (15 atoms): 12 s on 4 vCPUs (AMD EPYC).", "r²SCAN single point, 6 runs (15 atoms): from 8 s (121 k-points, light settings) to 21 s (128 k-points, spin-polarised, light settings) on 4 vCPUs (Intel Xeon), summing to 91 s.", "r²SCAN single point, 17 runs (spin-polarised): from 7 s (30 atoms, 64 k-points, light settings) to 3.2 min (60 atoms, 128 k-points) on 16 vCPUs (Intel Xeon), summing to 9.8 min.", "r²SCAN relaxation, 7 runs (spin-polarised): from 28 s (15 atoms, 200 k-points, 10 steps) to 4.4 min (60 atoms, 128 k-points, 5 steps) on 16 vCPUs (Intel Xeon), summing to 8.8 min.", "r²SCAN single point, 2 runs (15 atoms, 121 k-points, spin-polarised, light settings): 66 to 68 s each on 4 vCPUs (Intel Xeon).", "r²SCAN single point with band energies, 2 runs (15 atoms, 200 k-points, spin-polarised): 21 s (bands at 28 k-points) and 28 s (bands at 103 k-points) on 16 vCPUs (Intel Xeon).", "Together these used 5.4 vCPU-hours."]}}